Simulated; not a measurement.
{"formula": "La4PtAu3", "space_group": "Pmm2", "property": "surface energy and work function", "of": {"face": "(0 0 1)", "terminations": ["La, with Au at 0.65 Å beneath it as cut", "La, with Pt at 0.50 Å beneath it as cut"]}, "method": {"name": "r²SCAN on a slab", "program": "dft", "known_error": "In our r²SCAN tests, work functions were 0.2 eV too low on average and up to 0.7 (37 faces of 16 crystals), and five elements' mean surface energies within 21% of measurement; compounds' are untested."}, "notes": ["The surface stress is rough: in our test on one face of a metal, it went from 0.8 to 1.9 N/m with the mesh and the thickness.", "The cut breaks 21.1 La–La (4.00 Å), 5.3 La–Au (3.17 Å) and 5.3 La–Pt (3.02 Å) bonds per nm², for the two new faces together.", "The slab's two sides differ, so its energy and stress are their means, and any pair of numbers is in the order of the terminations.", "The slab is bare and stoichiometric. A learned potential (PET-OMat) chose its cut and starting positions, from which r²SCAN relaxed it, with its middle held. A reconstruction may have been missed, and no other thickness was tried.", "The values leave out spin–orbit coupling."], "structure": {"cell": {"a": 3.991, "b": 4.754, "c": 11.424}, "sites": [["La", "1a", 0, 0, 0], ["La", "1b", 0, 0.5, 0.2807], ["La", "1c", 0.5, 0, 0.5189], ["La", "1d", 0.5, 0.5, 0.7796], ["Pt", "1a", 0, 0, 0.7361], ["Au", "1b", 0, 0.5, 0.5571], ["Au", "1c", 0.5, 0, 0.2324], ["Au", "1d", 0.5, 0.5, 0.0572]], "relaxed_in": "r²SCAN", "starting_structure": "a calculated one from the Alexandria database", "slab": {"atoms": 8, "thickness_A": 11.4, "surface_cell": {"a": 3.99, "b": 4.75, "gamma": 90.0}}}, "values": {"mean_surface_energy_J_per_m2": 0.83, "work_function_eV": [2.74, 2.58], "mean_tensile_surface_stress_averaged_over_directions_N_per_m": 1.3, "outer_atoms_move_out_from_slab_middle_A": [{"La": -0.1}, {"La": -0.03}]}, "ground_state": {"method": "r²SCAN", "program": "dft", "energy_above_hull_meV_per_atom": 4, "magnetic_order": "none"}, "notes_on_the_results": {"notes": ["Another cut of this face gives 0.74 J/m², as the mean of its two sides."]}, "run_times": {"this_property": ["The learned potential PET-OMat, first guess at the structure, which DFT may not use (8 atoms): 8 s on 4 vCPUs (Intel Xeon).", "The learned potential PET-OMat, screening and relaxations of candidate slabs, 3 runs (at most 112 atoms): from 33 s (1 face) to 3.4 min (13 faces) on 16 vCPUs (AMD EPYC), summing to 4.9 min.", "r²SCAN relaxation in a fixed cell, 5 runs (cell with vacuum): from 12 s (8 atoms, 80 k-points, 4 steps) to 6.2 min (48 atoms, 20 k-points, 5 steps) on 16 vCPUs, summing to 8.7 min.", "r²SCAN single point, 2 runs (8 atoms, 168 k-points, cell with vacuum): 54 to 89 s each on 4 vCPUs (Intel Xeon).", "r²SCAN single point, 7 runs: from 21 s (8 atoms, 980 k-points) to 3.0 min (48 atoms, 42 k-points, cell with vacuum) on 16 vCPUs, summing to 8.2 min.", "Together these used 6.0 vCPU-hours.", "These runs were for 5 cuts of its faces together."]}}